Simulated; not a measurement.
{"formula": "Bi12SiO20", "space_group": "I23", "property": "the elastic constants, and the bulk, shear and Young's moduli", "method": {"name": "small strains, starting from the crystal as relaxed in LDA", "program": "our DFT code", "run_in": "LDA", "as_run": ["Our DFT code strained the relaxed crystal, in LDA."], "in_general": "The cell is strained slightly along each independent direction, its atoms are relaxed, and the elastic constants are read from the stresses, in the ground state's own method and magnetic order. The moduli are Hill's means for a dense polycrystal at 0 K. They say how a perfect crystal gives at first, and nothing of when it yields or breaks. Our DFT code, VASP or ABINIT gives the forces and stresses, and our own scripts fit the constants to them. Outside our DFT code they also relax the atoms, and they correct VASP's stress for its cutoff."}, "notes": ["Our DFT code strained the relaxed crystal, in LDA."], "structure": {"cell": {"a": 9.947}, "sites": [["Bi", "24f", 0.0139, 0.1743, 0.3191], ["Si", "2a", 0, 0, 0], ["O", "8c", 0.1986, 0.1986, 0.1986], ["O", "8c", 0.4046, 0.4046, 0.4046], ["O", "24f", 0.0116, 0.3679, 0.757]], "relaxed_in": "LDA", "starting_structure": "a measured one from the Crystallography Open Database"}, "values": {"bulk_modulus_in_GPa": 72, "shear_modulus_in_GPa": 38, "Young's_modulus_in_GPa": 97}, "notes_on_the_results": {"notes": ["Elastic constants in GPa (atoms relaxed under strains of about 1%): C₁₁ = 145, C₁₂ = 35.7, C₄₄ = 29.7.", "A polycrystal, by Hill's mean: bulk modulus 72.0 GPa, shear modulus 38.0 GPa, Young's modulus 96.8 GPa, Poisson's ratio 0.28."]}, "run_times": {"this_calculation": ["Our DFT code, LDA relaxation in a fixed cell for the elastic constants, 2 runs (33 atoms, 32 k-points): 44 s (7 steps) and 49 s (8 steps) on 16 vCPUs (AMD EPYC).", "Our DFT code, LDA relaxation in a fixed cell for the elastic constants (33 atoms, 32 k-points, 1 step): 25 s on 4 vCPUs (Intel Xeon).", "Together these used 26 vCPU-minutes."]}}